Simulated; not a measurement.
{"material": "AlN with In on 8.33% of the cation sites, with the dopants confined to every second basal plane, stress-free", "series": ["AlN with 4 In on cation sites, in a cell of 48 formula units, stress-free: the dopants' arrangement changes", "AlN with 4 X on cation sites, in a cell of 48 formula units, with the dopants confined to every second basal plane, stress-free: the element X changes", "AlN with n In on cation sites, in a cell of 48 formula units, with the dopants confined to every second basal plane, stress-free: the number n changes"], "method": "Plane-wave PAW DFT in our DFT code, with static nuclei, in a neutral periodic cell of 48 formula units, Al44In4N48. Structures were searched with the learned potential PET-MAD, which also proposed the steps, and relaxed on r²SCAN+rVV10's forces at the k-point (¼, ¼, ¼). Values in r²SCAN, PBEsol and LDA are each relaxed again in that functional, on its own lattice, and HSE06's are single points on the r²SCAN+rVV10 structures. Energies, gaps and charges are taken on four k-points that include Γ, after a search for lower electronic states, which also tries spin in the main method, and in the others if the gap is narrow. A gap is between the last filled and the first empty level there, a defect's included. The smooth cutoff is centred at 570 eV, or 510 eV in HSE06. The cell's size and c/a are free, and it keeps its hexagonal shape. Coordinations are Hoppe's effective ones, with their weighted bond lengths. The dopants' and vacancies' sites aren't searched again in the reversed state, so it can differ in energy. Uniform reversal is a climbing elastic band on which the columns of atoms along c are held in step. The atoms are otherwise free. A barrier is its top over the starting state. That top wasn't tested for a second unstable direction, so a lower way may lie beside it. The polarisation is half the charge that a reversal moves along c, by Berry phases. Those phases, and the images' and the reversed state's energies, are at (¼, ¼, ¼). The steepest slope is the field along c at which the band's own path would run downhill throughout. Nothing is relaxed in a field, so it only estimates the intrinsic coercive field. Real films switch by nuclei and moving walls, at lower fields. The free path holds no atoms, and its barrier depends on the cell's size. It was searched with PET-MAD, on which its way between the saddles rests. The other methods have only the saddle that is highest in the main one.", "known_errors": ["The checks against measurements give mean differences, for r²SCAN+rVV10 unless another method is named. Our marks were set beforehand. A value's is in brackets, and changes between compositions or stresses have to be within 50% of their size, with 80% going the right way.", "The polarisation, against the remanent one of AlScN, AlBN, AlYN, AlGdN, GaScN and ZnMgO films: 7% off on 15 values (mark 10%); the changes are 37% off; 6 of 6 go the right way. This met our marks.", "The steepest slope of a uniform reversal's energy against its polarisation, in stress-free cells, against alloy films' coercive fields: 4.0 times as large on 9 values (mark 50%). This missed our marks. In clamped AlScN it's 6 times. Films switch by nuclei and moving walls.", "That slope's relative changes, against those of coercive fields: the changes are 39% off; 12 of 14 go the right way. This met our marks.", "Barriers have no measured values. Other dopants weren't checked, nor the effects of vacancies.", "VASP's r²SCAN+rVV10 differs by 1% on 6 barriers (of 228 meV per formula unit on average).", "In undoped crystals, on 24 barriers (of 409 meV per formula unit on average), the differences from the RPA are 3% for r²SCAN+rVV10, 4% for r²SCAN, 8% for PBEsol, 4% for LDA and 2% for HSE06.", "The free path is searched twice, the second time harder, and the lower sound one is kept. ", "Our DFT code warns that the Berry phases' mesh is coarse, but 2×2×4 k-points changed 7 polarisations by 0.2% at most.", "Another quasi-random arrangement of the dopants changed 12 uniform barriers by 4% on average, and 19 meV per formula unit at most."], "starting_state": {"r²SCAN+rVV10": {"a_A": 3.138, "c_A": 5.039, "c_over_a": 1.606, "mean_u": 0.3809, "least_and_most_buckling_of_a_column_A": [0.37, 0.66], "volume_per_cation_site_A3": 21.48, "by_element": {"Al": {"coordination": 4.0, "bond_A": 1.895, "bader_charge_e": 2.5}, "In": {"coordination": 4.0, "bond_A": 2.108, "bader_charge_e": 1.56}, "N": {"coordination": 3.9, "bond_A": 1.903, "bader_charge_e": -2.42}}}, "gap_eV": {"r²SCAN+rVV10": 3.94, "HSE06": 4.73}}, "uniform_reversal": {"by the layered hexagonal structure": {"motion": "Each buckled layer flattens, and buckles the other way.", "barrier_meV_per_formula_unit": {"r²SCAN+rVV10": 281.3, "r²SCAN": 291.0, "PBEsol": 247.5, "LDA": 249.0, "HSE06": 280.1}, "polarisation_uC_per_cm2": {"r²SCAN+rVV10": 132.8, "r²SCAN": 132.5, "PBEsol": 132.0, "LDA": 134.2}, "steepest_slope_as_a_field_there_and_back_MV_per_cm": {"r²SCAN+rVV10": [35.3, 35.3], "r²SCAN": [35.9, 36.0], "PBEsol": [31.3, 31.3], "LDA": [31.9, 32.1]}, "reversed_state's_energy_meV_per_formula_unit": {"r²SCAN+rVV10": 0.0, "r²SCAN": 0.0, "PBEsol": 0.0, "LDA": 0.0}, "r²SCAN+rVV10": {"anions'_mean_travel_against_the_cations_A": 1.2, "effective_charge_of_an_anion_over_that_travel_e": -2.97, "images": {"charge_switched_uC_per_cm2": [0.0, 8.1, 19.0, 35.3, 59.0, 91.5, 136.2, 177.9, 208.6, 231.1, 246.7, 257.6, 265.7], "energy_meV_per_formula_unit": [0.0, 20.2, 70.4, 144.1, 222.6, 273.6, 281.6, 270.7, 217.6, 141.0, 70.2, 20.3, 0.0], "largest_force_left_eV_per_A": 0.05}}, "top": {"r²SCAN+rVV10": {"a_A": 3.323, "c_A": 4.235, "c_over_a": 1.274, "mean_u": 0.5028, "least_and_most_buckling_of_a_column_A": [-0.01, -0.01], "volume_per_cation_site_A3": 20.25, "by_element": {"Al": {"coordination": 4.5, "bond_A": 1.951, "bader_charge_e": 2.52}, "In": {"coordination": 4.9, "bond_A": 2.12, "bader_charge_e": 1.68}, "N": {"coordination": 4.5, "bond_A": 1.961, "bader_charge_e": -2.45}}}, "gap_eV": {"r²SCAN+rVV10": 3.27, "HSE06": 4.04}}}}, "lowest_free_path_found": {"search": "PET-MAD relaxed 10 paths, towards 1 reversed state. The one that was kept, by its r²SCAN+rVV10 top, began as the route by the layered hexagonal structure, taken by single columns. It has 21 high summits in PET-MAD, of which r²SCAN+rVV10 refined 1.", "barrier_meV_per_formula_unit": {"r²SCAN+rVV10": 95.1, "r²SCAN": 91.1, "PBEsol": 92.4, "LDA": 96.3, "HSE06": 91.4}, "r²SCAN+rVV10": {"barrier_eV_per_cell": 4.56, "barrier_over_the_lowest_uniform_one": 0.34, "columns_at_the_top": {"under a fifth of the way": 15, "on their way": 1, "over four fifths of the way": 8}}, "top": {"r²SCAN+rVV10": {"a_A": 3.15, "c_A": 5.102, "c_over_a": 1.62, "mean_u": 0.4661, "least_and_most_buckling_of_a_column_A": [-0.65, 0.69], "volume_per_cation_site_A3": 21.92, "by_element": {"Al": {"coordination": 3.9, "bond_A": 1.89, "bader_charge_e": 2.5}, "In": {"coordination": 3.9, "bond_A": 2.105, "bader_charge_e": 1.57}, "N": {"coordination": 3.8, "bond_A": 1.898, "bader_charge_e": -2.42}}}, "gap_eV": {"r²SCAN+rVV10": 3.68, "HSE06": 4.43}}}, "changes": {"from": "AlN with In on 8.33% of the cation sites, stress-free", "the barrier to uniform reversal by the layered hexagonal structure, in meV per formula unit": {"r²SCAN+rVV10": 14.9, "r²SCAN": 14.9, "PBEsol": 13.8, "LDA": 13.2, "HSE06": 14.4, "methods_agree_on_the_sign": "yes"}, "the barrier on the lowest free path found, in meV per formula unit": {"r²SCAN+rVV10": 2.3, "r²SCAN": 2.4, "PBEsol": 1.6, "LDA": 1.6, "HSE06": 2.5, "methods_agree_on_the_sign": "too close to tell"}, "the polarisation that reverses by the layered hexagonal structure, in μC/cm²": {"r²SCAN+rVV10": 0.3, "r²SCAN": 0.2, "PBEsol": 0.3, "LDA": 0.3, "methods_agree_on_the_sign": "too close to tell"}}, "r²SCAN+rVV10_structure_at_the_top_by_the_layered_hexagonal_structure": {"cell_A": [[9.97, 0.0, 0.0], [0.0, 11.512, 0.0], [0.0, 0.0, 8.47]], "fractional_positions": {"Al": "0.9982 0.9997 0.9696; 0.1622 0.2530 0.9696; 0.9988 0.1663 0.2198; 0.1616 0.4162 0.2143; 0.9955 0.0005 0.4695; 0.1604 0.2514 0.4695; 0.9989 0.1662 0.7194; 0.1615 0.4162 0.7248; 0.9977 0.5003 0.9696; 0.1624 0.7459 0.9696; 0.9987 0.6648 0.2193; 0.1591 0.9129 0.2197; 0.9949 0.4999 0.4695; 0.1617 0.7478 0.4695; 0.9987 0.6648 0.7198; 0.1590 0.9128 0.7193; 0.5020 0.2579 0.9695; 0.3332 0.1758 0.2198; 0.5041 0.4183 0.2149; 0.5043 0.2537 0.4696; 0.3332 0.1758 0.7193; 0.5042 0.4183 0.7242; 0.3318 0.4996 0.9694; 0.5023 0.7413 0.9695; 0.3324 0.6684 0.2147; 0.5049 0.9108 0.2232; 0.5044 0.7457 0.4695; 0.3323 0.6685 0.7244; 0.5050 0.9108 0.7158; 0.8359 0.2535 0.9695; 0.6679 0.1709 0.2254; 0.8341 0.4163 0.2191; 0.6718 0.0001 0.4693; 0.8352 0.2513 0.4696; 0.6679 0.1707 0.7137; 0.8340 0.4164 0.7200; 0.6705 0.5000 0.9696; 0.8354 0.7463 0.9695; 0.6689 0.6647 0.2195; 0.8362 0.9138 0.2245; 0.6725 0.4999 0.4695; 0.8338 0.7479 0.4696; 0.6689 0.6647 0.7196; 0.8362 0.9139 0.7146", "In": "0.3304 0.0022 0.9696; 0.3325 0.0013 0.4697; 0.3318 0.4991 0.4697; 0.6723 0.0035 0.9697", "N": "0.9981 0.0015 0.2218; 0.1628 0.2506 0.2188; 0.9989 0.1652 0.4710; 0.1491 0.4113 0.4714; 0.9980 0.0014 0.7202; 0.1629 0.2504 0.7232; 0.9982 0.1658 0.9709; 0.1620 0.4177 0.9706; 0.9979 0.5002 0.2195; 0.1645 0.7472 0.2192; 0.9987 0.6638 0.4709; 0.1484 0.9085 0.4710; 0.9977 0.5003 0.7225; 0.1643 0.7473 0.7228; 0.9983 0.6635 0.9710; 0.1503 0.9078 0.9710; 0.3328 0.0012 0.2215; 0.5020 0.2528 0.2215; 0.3327 0.1871 0.4710; 0.5164 0.4140 0.4714; 0.3329 0.0011 0.7195; 0.5021 0.2525 0.7205; 0.3337 0.1865 0.9710; 0.5029 0.4213 0.9706; 0.3321 0.4991 0.2076; 0.5019 0.7445 0.2210; 0.3322 0.6813 0.4714; 0.5164 0.9070 0.4706; 0.3321 0.4991 0.7337; 0.5021 0.7448 0.7209; 0.3317 0.6670 0.9705; 0.5032 0.9003 0.9715; 0.6694 0.0017 0.2335; 0.8352 0.2511 0.2232; 0.6682 0.1686 0.4705; 0.8336 0.4163 0.4709; 0.6694 0.0017 0.7078; 0.8350 0.2510 0.7187; 0.6678 0.1841 0.9715; 0.8349 0.4167 0.9710; 0.6698 0.4998 0.2185; 0.8337 0.7482 0.2233; 0.6693 0.6635 0.4709; 0.8352 0.9138 0.4706; 0.6699 0.5000 0.7234; 0.8336 0.7484 0.7186; 0.6703 0.6645 0.9709; 0.8474 0.9069 0.9714"}}, "run_times": ["one route's r²SCAN+rVV10 relaxations and elastic bands in our DFT code, with starts and steps from PET-MAD (96 atoms): 477 s on 8 vCPUs (AMD EPYC).", "a search for paths with PET-MAD, and its r²SCAN+rVV10 saddles in our DFT code, 2 runs (96 atoms): 5,166 to 15,922 s each on 8 vCPUs (Intel Xeon).", "r²SCAN+rVV10 single points in our DFT code, with a search for lower electronic states and Bader charges (96 atoms): 251 s on 8 vCPUs (AMD EPYC).", "the phases, bands and saddle relaxed again in r²SCAN, in our DFT code, with steps from PET-MAD (96 atoms): 373 s on 8 vCPUs (Intel Xeon).", "r²SCAN single points in our DFT code, with a search for lower electronic states (96 atoms): 82 s on 8 vCPUs (Intel Xeon).", "the phases, bands and saddle relaxed again in PBEsol, in our DFT code, with steps from PET-MAD (96 atoms): 497 s on 8 vCPUs (Intel Xeon).", "PBEsol single points in our DFT code, with a search for lower electronic states (96 atoms): 45 s on 8 vCPUs (AMD EPYC).", "the phases, bands and saddle relaxed again in LDA, in our DFT code, with steps from PET-MAD (96 atoms): 404 s on 8 vCPUs (Intel Xeon).", "LDA single points in our DFT code, with a search for lower electronic states (96 atoms): 56 s on 8 vCPUs (Intel Xeon).", "HSE06 single points in our DFT code, with a search for lower electronic states (96 atoms): 705 s on 16 vCPUs (AMD EPYC).", "r²SCAN+rVV10 single points in our DFT code, with a search for lower electronic states and Berry phases (96 atoms): 290 s on 8 vCPUs (Intel Xeon).", "r²SCAN single points in our DFT code, with a search for lower electronic states and Berry phases (96 atoms): 114 s on 8 vCPUs (AMD EPYC).", "PBEsol single points in our DFT code, with a search for lower electronic states and Berry phases (96 atoms): 87 s on 8 vCPUs (Intel Xeon).", "LDA single points in our DFT code, with a search for lower electronic states and Berry phases (96 atoms): 70 s on 8 vCPUs (Intel Xeon)."]}